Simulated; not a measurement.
{"formula": "SrAl2Se4", "space_group": "Cccm", "property": "dielectric response", "method": {"name": "r²SCAN perturbation theory for the field, and r²SCAN+rVV10 finite displacements for the vibrations, at 0 K", "program": "dft", "known_error": "In our tests against measurements, in r²SCAN, electronic permittivities of main-group and closed-shell compounds were typically 4% too high (65 crystals), and static ones under 20 were 4% off (85, mostly measured at room temperature)."}, "notes": ["The indices and the reflectance, at normal incidence, hold well below the gap and above the vibrations, and the polarisability is by Clausius and Mossotti's relation. A single permittivity is a mean over directions, and the single index and the reflectance follow from the mean electronic permittivity. The principal indices are listed lowest first, and the birefringence is their spread.", "Tensors have x along a and y in the plane of a and b, and a Born tensor is that of the atom at its site's listed position, with a row for each direction of the field. An element's sites are numbered in the structure's order.", "The listed frequencies are harmonic, at Γ and transverse, with each degenerate set given once. Stability away from Γ wasn't calculated.", "The remaining notes are on the crystal's structure and ground state.", "The gap in r²SCAN+rVV10 is typically 20 to 30% too narrow, by our tests."], "values": {"static_permittivity": 8.61, "electronic_permittivity": 4.98, "ionic_permittivity": 3.63, "refractive_index": 2.23, "principal_refractive_indices": [2.18, 2.18, 2.332], "birefringence": 0.152, "reflectance_below_the_gap": 0.145, "electronic_polarisability_Å3_per_formula_unit": 25.3, "static_permittivity_tensor": [[9.57, 0, 0], [0, 8.37, 0], [0, 0, 7.89]], "electronic_permittivity_tensor": [[5.44, 0, 0], [0, 4.75, 0], [0, 0, 4.75]], "born_charges_e": [{"site": "Sr", "mean": 2.56, "tensor": [[1.94, 0, 0], [0, 2.86, 0], [0, 0, 2.88]]}, {"site": "Al", "mean": 2.39, "tensor": [[3.25, -0.24, 0], [0, 1.98, 0], [0, 0, 1.96]]}, {"site": "Se1", "mean": -1.83, "tensor": [[-2.11, -0.31, 0], [-0.3, -1.45, 0], [0, 0, -1.94]]}, {"site": "Se2", "mean": -1.84, "tensor": [[-2.1, 0.22, 0], [0.21, -1.95, 0], [0, 0, -1.46]]}], "infrared_active_frequencies_cm-1": [52, 63, 77, 102, 104, 133, 134, 142, 181, 188, 326, 326, 367, 374, 376], "permittivity_that_each_adds": [0.01, 0.02, 0.52, 0.57, 0.36, 0.07, 0.32, 0.44, 0.0, 0.03, 0.08, 0.61, 0.25, 0.18, 0.17], "other_optical_frequencies_cm-1": [50, 63, 82, 84, 94, 108, 114, 117, 120, 124, 125, 132, 138, 176, 178, 216, 217, 297, 298, 299, 301, 397, 429, 439], "highest_polar_longitudinal_frequency_cm-1": 415}, "structure": {"cell": {"a": 6.202, "b": 10.926, "c": 10.961}, "sites": [["Sr", "4a", 0, 0, 0.25], ["Al", "8l", 0.001, 0.2591, 0], ["Se", "8k", 0.25, 0.25, 0.1671], ["Se", "8l", 0.2365, 0.9167, 0]], "relaxed_in": "r²SCAN+rVV10", "starting_structure": "a calculated one from the Materials Project"}, "ground_state": {"method": "r²SCAN+rVV10", "program": "dft", "energy_above_hull_meV_per_atom": 0, "magnetic_order": "none"}, "notes_on_the_results": {"notes": ["Of the 3.63 that the ions add to the mean permittivity, 0.61 comes from the vibration at 326 cm⁻¹ (kinetic energy 83% Al and 17% Se), 0.57 from that at 102 cm⁻¹ (63% Sr and 31% Se) and 0.52 from that at 77 cm⁻¹ (71% Sr and 24% Se). The polar vibrations' mean frequency, weighted by what each adds and taken over inverse squares, is 125 cm⁻¹.", "The lowest optical vibration's kinetic energy is 69% Sr and 31% Se, and the highest one's 90% Al.", "The structure's symmetry forbids piezoelectricity."]}, "run_times": {"this_property": ["r²SCAN+rVV10 finite-difference Γ-point phonons with their ground state (14 atoms, 32 k-points): 4.5 min on 16 vCPUs (AMD EPYC).", "r²SCAN DFPT permittivity and Born charges with their ground state (14 atoms, 32 k-points, 256-point k-mesh for the field's response in a reduced basis): 3.6 min on 16 vCPUs (AMD EPYC).", "Together these used 2.2 vCPU-hours."]}}